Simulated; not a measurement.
{"formula": "Rb2VSeS2", "space_group": "C2/m", "property": "orbital make-up of the electronic states", "method": {"name": "r²SCAN+rVV10, with Löwdin's projections of the states", "program": "our DFT code", "known_error": "In our tests on 61 crystals, our DFT code and VASP agreed within 0.05 eV on a centre and 1 point on a share nine times in ten, but another choice of orbitals often changes a share by 10 to 60% of itself, and typically moves a centre by 0.1 eV, or by 0.3 for an early metal's d and 0.7 for a metal's p."}, "notes": ["Our DFT code projects the states on free atoms' orbitals, made orthogonal by Löwdin's method, and our own script averages over energy, so counts and shares are approximate.", "A shell's centre is the mean energy of the middle 80% of its filled states, over all its element's atoms, and its marks are the means around their 10% and 90% points. Its count includes its share of the bonds, so a formally empty shell has one too.", "Energies are from the valence-band top, and states are counted down to −17 eV. A shell may have gaps between its marks, so its centre is a mean and needn't be a level. Weight in a distant band can pull a mark far out, and the centre too.", "The shares of the highest filled and the lowest empty state are means over any states that are degenerate with them. Those within 0.3 eV can differ, since a flatter band nearby can outweigh that state.", "The rest of the states lies in shells that aren't named, such as most elements' outer s, or in no orbital, as between the atoms. Most metals' empty p shells aren't projected on, so their neighbours' counts and shares take in part of that weight.", "These states are calculated without spin–orbit coupling, which would split Rb 4p and Se 4p."], "caution": "The crystal's structure or ground state is in some doubt; see the notes after the results.", "structure": {"cell": {"a": 13.315, "b": 6.981, "c": 9.676, "beta": 125.57}, "sites": [["Rb", "4i", 0.0788, 0, 0.3572], ["Rb", "4i", 0.2846, 0, 0.1728], ["V", "4i", 0.3944, 0, 0.8372], ["Se", "4i", 0.3957, 0, 0.6029], ["S", "4g", 0, 0.2482, 0], ["S", "4i", 0.2115, 0, 0.7766]], "relaxed_in": "r²SCAN+rVV10", "starting_structure": "a calculated one from the Open Quantum Materials Database"}, "values": {"filled_shells": {"Rb 4p": {"electrons_per_atom": 6.0, "centre_eV": -11.12, "lower_mark_eV": -11.4, "upper_mark_eV": -10.9}, "V 3d": {"electrons_per_atom": 3.8, "centre_eV": -2.55, "lower_mark_eV": -5.5, "upper_mark_eV": -0.1}, "Se 4p": {"electrons_per_atom": 4.9, "centre_eV": -2.13, "lower_mark_eV": -3.1, "upper_mark_eV": -1.3}, "S 3p": {"electrons_per_atom": 4.8, "centre_eV": -2.95, "lower_mark_eV": -4.1, "upper_mark_eV": -1.5}}, "shares_within_0.3_eV_of_the_valence_band_top_percent": {"V 3d": 81, "S 3p": 8, "Se 4p": 3, "the rest": 7}, "shares_within_0.3_eV_of_the_conduction_band_bottom_percent": {"V 3d": 73, "Se 4p": 11, "S 3p": 10, "the rest": 5}, "shares_of_the_highest_filled_state_percent": {"V 3d": 81, "S 3p": 9, "Se 4p": 3, "the rest": 7}, "shares_of_the_lowest_empty_state_percent": {"V 3d": 73, "Se 4p": 12, "S 3p": 8, "the rest": 7}}, "ground_state": {"method": "r²SCAN+rVV10", "program": "our DFT code", "energy_above_hull_meV_per_atom": 3, "magnetic_order": "none"}, "notes_on_the_results": {"notes": ["The highest energy at which Rb 4p holds most of the states is −10.80 eV, and the next band begins 6.15 eV above that.", "The remaining notes are on the crystal's structure and ground state.", "At its size, the gap in r²SCAN+rVV10 is typically 20 to 40% too narrow, by our tests, and can be under half the real one."]}, "run_times": {"this_property": ["Our DFT code, r²SCAN+rVV10 single point with density of states (12 atoms, 5×5×5 k-mesh, 10×10×10 k-mesh for the density of states): 1.8 min on 16 vCPUs (Intel Xeon)."]}}